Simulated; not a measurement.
{"formula": "BaNi2(PO4)2", "space_group": "R-3", "property": "magnetic ground state among collinear orders", "method": {"name": "r²SCAN+U (U = 2.4 eV on Ni)", "program": "dft", "known_error": "On oxides and halides with a U in our tests, it told rightly whether a magnet has a net moment or is an antiferromagnet in 158 of 184, missed measured ordered moments by 0.3 μB on average, and gave an order to 10 of 11 that really have none."}, "notes": ["The moments are spins alone, and a site's is that within a sphere whose radius is about 0.4 of its atom's shortest bond.", "In our tests on oxides of divalent Mn or Ni, the gap in r²SCAN with a U was mostly too narrow, by up to 1.8 eV."], "caution": "Some of these results are doubtful; see the notes after them.", "structure": {"cell": {"a": 4.808, "c": 23.379}, "sites": [["Ba", "3a", 0, 0, 0], ["Ni", "6c", 0, 0, 0.1688], ["P", "6c", 0, 0, 0.4268], ["O", "6c", 0, 0, 0.362], ["O", "18f", 0.0088, 0.3111, 0.5517]], "relaxed_in": "r²SCAN+U (U = 2.4 eV on Ni)", "starting_structure": "a measured one from the Crystallography Open Database"}, "values": {"magnetic_order": "antiferromagnetic", "kind_of_order_is_decided_in_this_method": true, "net_moment_μB_per_formula_unit": 0.0, "site_moments_μB": {"Ni": [1.72, -1.72]}, "list_of_orders": [{"order": "spins opposed in all of the Ni–Ni pairs at 2.78 Å and none at 7.89 Å", "energy_meV_per_magnetic_atom": -5.8}, {"order": "the ground state's order (spins opposed in all of the Ni–Ni pairs at 2.78 Å and all at 7.89 Å)", "energy_meV_per_magnetic_atom": -5.7}, {"order": "spins opposed in 1/3 of the Ni–Ni pairs at 2.78 Å and none at 7.89 Å", "energy_meV_per_magnetic_atom": -5.6}, {"order": "spins opposed in 1/3 of the Ni–Ni pairs at 2.78 Å and all at 7.89 Å", "energy_meV_per_magnetic_atom": -5.6}, {"order": "parallel spins", "energy_meV_per_magnetic_atom": 0}]}, "measured": ["The measured magnetic order is antiferromagnetic, at low temperature (quoted by Klyushina et al., arXiv:1801.00962, 2018).", "A real order can be non-collinear, or repeat over a longer distance than any of the few arrangements that are calculated."], "ground_state": {"method": "r²SCAN+U", "program": "dft", "energy_above_hull_meV_per_atom": 0}, "notes_on_the_results": {"notes": ["By their coarse meshes of k-points, the list's energies can be several meV off.", "Spins are opposed in all of the Ni–Ni pairs at 2.78 Å. The spins form alternating (101) layers, 1.4 to 2.7 Å apart.", "This is the lowest state found from nine collinear starts. The list's distances and energies, per Ni, are from rougher runs with fewer k-points, on the structure relaxed from parallel spins. With the full k-points, and relaxed only where that promised a gain, this state lies 5.7 meV per Ni below parallel spins. The list leaves out further states, from 0.0 up."]}}